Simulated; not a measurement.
{"formula": "KCaMnCl5", "space_group": "C2/c", "property": "lattice thermal conductivity", "of": {"temperature_K": 300}, "method": {"name": "harmonic phonons by finite displacements in r²SCAN+U+rVV10", "program": "Our DFT code for the forces and phonopy 4.13 for the interpolation, with our own scripts for the force constants and sums", "known_error": "In our tests of r²SCAN, 11 of 136 crystals with a measured structure had an imaginary mode, and in 7 crystals whose lowest mode was at 20i to 73i cm⁻¹, VASP's lay within 9 cm⁻¹ of it."}, "notes": ["Wavevectors q are in the reciprocal axes of the conventional cell. After ≡ comes the shortest equivalent one.", "The remaining notes are on the crystal's structure and ground state.", "In our tests on five chlorides and bromides, the gap in r²SCAN with a U was up to 1.5 eV too narrow.", "r²SCAN+U+rVV10 can choose the wrong magnetic order, or give one to a crystal that really has none."], "caution": "Some of these results are doubtful; see the notes after them.", "structure": {"cell": {"a": 8.733, "b": 11.931, "c": 9.582, "beta": 111.97}, "sites": [["K", "4e", 0, 0.3474, 0.25], ["Ca", "4a", 0, 0, 0], ["Mn", "4e", 0, 0.6821, 0.25], ["Cl", "4e", 0, 0.0917, 0.25], ["Cl", "8f", 0.1262, 0.2053, 0.6205], ["Cl", "8f", 0.1769, 0.4357, 0.9443]], "relaxed_in": "r²SCAN+U+rVV10 (U = 1.7 eV on Mn)", "starting_structure": "a calculated one from the Alexandria database"}, "values": {"conductivity_W_per_m_K": null}, "ground_state": {"method": "r²SCAN+U+rVV10", "program": "our DFT code", "energy_above_hull_meV_per_atom": 55, "magnetic_order": "ferromagnetic", "kind_of_order_is_decided_in_this_method": false}, "notes_on_the_results": {"notes": ["No conductivity was calculated, since the Boltzmann equation needs every phonon to be real.", "There are imaginary modes at 6 of the 6 wavevectors that were calculated. The lowest calculated mode is 36i cm⁻¹ at the zone-boundary point q = (1, 0, 0) ≡ (0, 1, 0). It has 80% of its kinetic energy on K and 18% on Cl, and moves the atoms mostly along c. K moves furthest. So the crystal would distort at 0 K, unless zero-point motion prevents it. Heat can make such a structure stable, which harmonic phonons can't show.", "The remaining notes are on the crystal's structure and ground state.", "The magnetic order is undecided, since the lowest states are too close to rank with confidence.", "The gap depends on the order: in r²SCAN+U+rVV10 and on the same k-points, another state, with opposed spins and no net moment, has a gap that is 0.24 eV wider."]}, "run_times": {"this_property": ["Our DFT code, r²SCAN+U+rVV10 single point, 123 runs (spin-polarised): from 20 s (16 atoms, 40 k-points) to 2.3 min (32 atoms, 20 k-points) on 16 vCPUs, summing to 2.0 h.", "Our DFT code, PBEsol+U single point (16 atoms, 3×3×3 k-mesh, spin-polarised): 23 s on 4 vCPUs (Intel Xeon).", "Our DFT code, PBEsol+U single point (16 atoms, 100 k-points, spin-polarised): 13 s on 16 vCPUs (Intel Xeon).", "Our DFT code, PBEsol+U relaxation (16 atoms, 3×3×3 k-mesh, spin-polarised, 5 steps): 20 s on 16 vCPUs (Intel Xeon).", "Our DFT code, PBEsol+U single point with band energies, 2 runs (16 atoms, 100 k-points, spin-polarised): 16 s (bands at 5 k-points) and 32 s (bands at 56 k-points) on 16 vCPUs (Intel Xeon).", "Our DFT code, PBEsol+U DFPT permittivity and Born charges with their ground state (16 atoms, 3×3×3 k-mesh, further k-points of its own for the field's response, spin-polarised): 84 s on 16 vCPUs (Intel Xeon).", "phonopy, phonon spectrum and thermal properties from given force constants (16 atoms): 9 s on 4 vCPUs (Intel Xeon).", "phonopy, phonon density of states from given force constants (16 atoms): 3 s on 4 vCPUs (Intel Xeon).", "Together these used 33 vCPU-hours."]}}